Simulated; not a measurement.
{"step": "Al(CH3)Br2* → Al(CH3)Br* + Br*", "face": "W(110)", "about": "Part of a network of reactions for the thermal atomic layer deposition of W on itself. The slab was cut from the crystal at rev-vdW-DF2's lattice (a = 3.172 Å), and is 6.7 Å thick, with its lowest 50% of atoms held. In rev-vdW-DF2's tests of this slab with Cl, CO and an adatom, a finer k-mesh than the energies' moved an energy of adsorption by up to 0.04 eV (2.1%), a wider cell (where the site was the same) by 0.010 eV (0.5%), and more held layers by 0.02 eV (0.8%), where the percentages are of those energies' mean size.", "method": "Plane-wave PAW DFT in our DFT code. rev-vdW-DF2 made the structures and vibrations, from starts that learned potentials proposed, and r²SCAN+rVV10, optB88-vdW and RPBE are single points on those structures. optB88-vdW is close kin to rev-vdW-DF2, so their agreement shows little, and RPBE has no dispersion, so it binds large fragments too weakly. A star marks what is adsorbed. Each fragment is alone in its cell on a clean face, where a film that grows is crowded and rough. Energies are electronic, with no zero-point energy unless they say so. The slab is W64, with its lowest 32 atoms held, in a cell of 1.14 nm² by 27.5 Å, with a dipole correction. Its k-mesh is 3×3 for structures and 3×3 for energies, which are extrapolated from a Gaussian smearing of 0.2 eV. Each energy had a search for lower electronic states. rev-vdW-DF2's also tested for a magnet, and the other methods have spin only where it found one. Wavenumbers are with the slab held still, so by the reduced mass the stretch of a bond to one of its atoms is too low, by up to about half where that atom is much the lighter. Reactants and products are each at their lowest found, and apart, from runs that aren't among those timed here. Free molecules and solids were relaxed in rev-vdW-DF2 too, in cells and meshes of their own, and each method has one cutoff for them and the slab. Atoms count as bonded within 1.22 times the sum of their covalent radii plus 0.1 Å, and hollows of different stacking aren't told apart.", "search": "The learned potential PET-MAD began 18 scans and 40 guesses with the bonds half made, and refined the lowest, which it also tried at 24 other places. Another learned potential climbed from 32 copies of the lowest tops. DFT tried 3 of the lowest paths, and a lower one may exist. Moves between sites and conformers are taken to be faster than the step. One calculator jumped between all these structures, which is the likely cause of any warning on its trajectory's energy.", "known_errors": ["Against 15 barriers of small molecules on Ru, Rh, Ir and NiAl, derived from measurements (three are those of functionals that match molecular beams, one of them RPBE), the mean absolute error was 0.41 eV (46% of the mean size) in rev-vdW-DF2, 0.50 (55%) in r²SCAN+rVV10, 0.35 (39%) in optB88-vdW and 0.16 (18%) in RPBE. On average rev-vdW-DF2 put the 7 from the gas 0.56 eV (77%) too low, the 5 splittings on the surface 0.29 eV (31%) too low and the 3 recombinations 0.28 eV (22%) too high. In rev-vdW-DF2, 29 differences between them of over 0.2 eV (0.87 on average) were 58% off, and 86% had the right sign. So rev-vdW-DF2 missed our pass mark (0.2 eV and 25%, with differences under 50% off and 85% right in sign). RPBE met it. Trends between faces are barely tested. No measured case had a halogen, a precursor or a large ligand, or was on Mo or a silicide.", "In all 26 whole reactions that were checked against tabulated enthalpies (of metal halides, carbonyls and RuO₄), all four methods put the way from the gaseous precursor to the film too far uphill, by a mean 1.6 to 1.9 eV a molecule (47% to 57% of the mean size). Their spread doesn't show this error, and how it's shared among the steps is unknown.", "A random 162 steps were searched again on PET-MAD alone, about three times as hard and from another seed. In rev-vdW-DF2 its top was over 0.1 eV lower (about 14% of a typical barrier) in 24, and that much higher in 11. Only 10 of the lower ones were converged saddles that lead to the products, and those were at most 0.5 eV lower.", "As a test of the program alone, VASP made r²SCAN+rVV10 single points on the same structures for 1099 steps of smaller fragments without spin. Its barriers differed from our DFT code's by a mean 0.004 eV (0.6% of their mean size), and by at most 0.03."], "outcome": "On the lowest proposed path DFT found no saddle, and its start relaxed straight to the products. The top is no stationary point: DFT relaxed it with its reacting coordinates held where PET-MAD's path was highest, and with springs on any other bond within the adsorbate that was about to part.", "in_rev-vdW-DF2": {"apart": {"Al(CH3)Br*": "Al to 3 W; Br to 3 W", "Br*": "Br to 3 W"}, "along_the_path": {"top": {"eV_against_the_top_on_the_structures_mesh": 0.0, "parting_Al1–Br3_Å": 2.29, "bonded": "Al to 3 W; Br to 3 W; Br to 1 W"}, "after": {"eV_against_the_top_on_the_structures_mesh": -0.61, "parting_Al1–Br3_Å": 3.46, "bonded": "Al to 3 W; Br to 3 W (×2)"}}, "at_the_top": {"bonds_to_the_slab_Å": {"Al1–W(s)": [2.7, 2.93, 2.99], "Br2–W(s)": [2.68, 2.79, 2.8], "Br3–W(s)": [2.76]}, "own_bonds_Å": {"Al1–Br2": 2.89, "Al1–Br3": 2.29, "Al1–C4": 1.96, "C4–H5": 1.1, "C4–H6": 1.1, "C4–H7": 1.1}, "bader_charge_e": -0.3, "bader_charges_e": {"Al1": 1.64, "Br2": -0.55, "Br3": -0.71, "C4": -0.71, "H5": 0.01, "H6": 0.01, "H7": 0.01}, "work_function_eV": {"clean": 5.02, "with_it": 4.66}, "d_band_centre_of_the_bonded_atoms_when_clean_eV": 0.0, "largest_move_of_a_slab_atom_Å": 0.09, "wavenumbers_cm-1": "28i 46 61 75 81 88 90 100 130 153 207 368 612 634 663 1163 1392 1395 2930 3007 3019", "structure_Å": "Al1 0.00 0.00 2.37; Br2 -1.13 2.66 2.19; Br3 -2.12 -0.74 2.81; C4 1.01 0.16 4.04; H5 1.81 0.91 3.93; H6 0.37 0.44 4.89; H7 1.48 -0.81 4.28; W(s) 0.19 1.76 0.03; W(s) 1.05 -0.81 0.01; W(s) -1.72 -0.85 0.08; W(s) -0.79 4.39 0.02; W(s) -2.65 1.81 0.00"}}, "notes": ["Al(CH3)Br2* has no energy, as it relaxed to Al(CH3)* + 2 Br*.", "No barrier was sought between the gas and its adsorbed state."], "run_times": ["a search for a fragment's poses with the learned potential PET-MAD (71 atoms): 471 s on 16 vCPUs (AMD EPYC).", "a search for a step's saddles with the learned potential PET-MAD (71 atoms): 1,607 s on 16 vCPUs (AMD EPYC).", "rev-vdW-DF2 search for a saddle and its ends in our DFT code, with the learned potential PET-MAD choosing the steps, 3 runs (71 atoms): 1,137 to 6,286 s each on 16 vCPUs (Intel Xeon).", "rev-vdW-DF2 relaxation of a slab in our DFT code (64 atoms): 78 s on 16 vCPUs (Intel Xeon).", "rev-vdW-DF2 single point on a slab in our DFT code, with a search for lower electronic states, 3 runs (64 to 71 atoms): 57 to 538 s each on 16 vCPUs (AMD EPYC, Intel Xeon).", "r²SCAN+rVV10 single point on a slab in our DFT code, with a search for lower electronic states, 2 runs (64 to 71 atoms): 232 to 259 s each on 16 vCPUs (Intel Xeon).", "optB88-vdW single point on a slab in our DFT code, with a search for lower electronic states, 2 runs (64 to 71 atoms): 48 to 77 s each on 16 vCPUs (AMD EPYC).", "RPBE single point on a slab in our DFT code, with a search for lower electronic states, 2 runs (64 to 71 atoms): 58 to 68 s each on 16 vCPUs (AMD EPYC, Intel Xeon).", "searches for saddles and their ends with a learned potential, and not DFT (71 atoms): 48 s on one shared H100.", "rev-vdW-DF2 relaxation of a held top in our DFT code, with the learned potential PET-MAD choosing the steps, 2 runs (71 atoms): 307 to 592 s each on 16 vCPUs (Intel Xeon).", "rev-vdW-DF2 force constants of an adsorbate by finite differences in our DFT code, 2 runs (71 atoms): 785 to 825 s each on 16 vCPUs (AMD EPYC, Intel Xeon)."]}